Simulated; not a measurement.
{"formula": "AgHg2AlS4", "space_group": "I-42m", "property": "point defect", "of": {"defect": "Ag vacancy"}, "method": {"name": "HSE06 supercell at one k-point, with the atoms held where r²SCAN left them after a search in PBEsol, and corrected for its size", "program": "VASP 6.6.1, with our DFT code for the band gap and the permittivities, and pydefect 0.10.1 for the correction", "known_error": "This sort of defect wasn't checked systematically, but donors' levels deeper than 0.1 eV were 0.3 eV from measured ones on average, and anion vacancies' 0.5 eV."}, "notes": ["Charges from +1 to −1 were calculated, in a supercell of 48 atoms whose images lie 10.8 Å apart. There, at one mean-value k-point, away from Γ, VASP relaxed eight defect structures with PBEsol, and then, with r²SCAN, the best at each charge that the defect held. A relaxation stops, often at its first step in the second functional, once it is predicted to gain under 4 meV more in the first or 8 meV in the second, and that gain is counted. One that runs out of steps may have up to 50 meV left. The size correction (after Kumagai and Oba) uses a static permittivity of 12.3 to 17.8 by axis.", "Only the nearest neighbours are listed, so longer bonds may be left out.", "The remaining notes are on the crystal's structure and ground state.", "r²SCAN puts Cu's and Ag's filled d levels too high, so such a compound's gap is typically 0.6 to 1.1 eV too narrow, and can close."], "caution": "Some of these results are doubtful; see the notes after them.", "values": {"host_band_gap_eV": 1.57, "stable_charges": [1, -1], "further_charges_may_be_stable": true, "transition_levels": [{"charges": "+1/-1", "above_valence_band_eV": 0.41, "below_conduction_band_eV": 1.15}]}, "structure": {"cell": {"a": 5.837, "c": 11.056}, "sites": [["Ag", "2a", 0, 0, 0], ["Hg", "4d", 0, 0.5, 0.25], ["Al", "2b", 0, 0, 0.5], ["S", "8i", 0.2283, 0.2283, 0.3865]], "relaxed_in": "r²SCAN", "starting_structure": "a calculated one, made by putting other elements into a structure from the Materials Project or the Crystallography Open Database and relaxing it with the learned potential PET-OMat"}, "ground_state": {"method": "r²SCAN", "program": "our DFT code", "energy_above_hull_meV_per_atom": 22, "magnetic_order": "none"}, "notes_on_the_results": {"notes": ["VASP then ran HSE06 on two of the defect's structures and on the perfect cell, with the atoms held. Those are the states that were stable in r²SCAN or might become so, and the hybrid hasn't tested any other charge. The valence-band top is the perfect cell's highest level, moved by r²SCAN's step from its k-point to the true top, and the gap of 1.6 eV is HSE06's by our DFT code. These values leave out spin–orbit coupling, which narrows the ground state's gap by 0.03 eV.", "As the Fermi level rises through the gap, the defect's charge goes from +1 to −1. (+1/−1) lies 0.41 eV above the valence-band top and 1.15 eV below the conduction-band bottom. It takes more than one electron at once (negative U), and there the charge 0 lies 0.35 eV higher by a hydrogen-like estimate.", "Counting from the valence-band top, the study from r²SCAN's energies, in the same gap, has (+1/−1) at 0.35 eV.", "At a charge of −1, its 4 nearest S (at first 2.57 Å away) move about 0.15 Å inwards. At a charge of +1, one S atom nearby moves 1.0 Å, and then has 1 S at 2.11 Å and 1 Al at 2.37 Å, while one other S atom moves 0.9 Å.", "The study in r²SCAN has these doubts, which the hybrid hasn't tested. With the Fermi level at the valence-band top, Hg on Ag's site and a distant vacancy of Hg together cost 0.6 eV less, so there this vacancy may turn into such a pair."]}, "run_times": {"this_property": ["Our DFT code, HSE06 single point with band energies (8 atoms, 75 k-points, bands at 2 k-points): 39 s on 16 vCPUs (AMD EPYC).", "Our DFT code, r²SCAN single point with band energies (8 atoms, 5×5×5 k-mesh, bands at 4 k-points): 10 s on 4 vCPUs (AMD EPYC).", "Our DFT code, r²SCAN DFPT Γ-point phonons, permittivity and Born charges with their ground state (8 atoms, 147 k-points, 8×8×8 k-mesh for the density and further k-points of its own for the field's response): 38 s on 16 vCPUs (AMD EPYC).", "Our DFT code, r²SCAN DFPT Γ-point phonons with their ground state (8 atoms, 432 k-points): 45 s on 16 vCPUs (AMD EPYC).", "pydefect, finite-size charge corrections, 9 runs: 2 to 5 s each on 4 vCPUs, summing to 22 s.", "Its runs, timed or not, include those on the perfect crystal, and the semilocal search for the defect's structures."]}}